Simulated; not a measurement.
{"formula": "LiGdS2", "space_group": "R-3m", "property": "band gap", "method": {"name": "HSE06, without phonons or spin–orbit coupling", "program": "dft", "known_error": "In our tests on 150 semiconductors to which it gave 1 to 4 eV, HSE06 missed the measured gap by 0.3 eV on average, and was up to about 1 eV too narrow in ionic ones."}, "notes": ["Whether the gap is direct is judged in the zone of the magnetic cell, which is twice as large as the crystal's primitive cell and folds its bands.", "HSE06 with spin–orbit coupling isn't set up here for magnets.", "The remaining notes are on the crystal's structure and ground state.", "r²SCAN can choose the wrong magnetic order, or give one to a crystal that really has none."], "values": {"band_gap_eV": 2.83, "gap_type": "direct", "least_direct_gap_eV": 2.83, "band_gap_with_spin_orbit_eV": null}, "structure": {"cell": {"a": 3.955, "c": 18.542}, "sites": [["Li", "3a", 0, 0, 0], ["Gd", "3b", 0, 0, 0.5], ["S", "6c", 0, 0, 0.2504]], "relaxed_in": "r²SCAN", "starting_structure": "a calculated one from the Materials Project"}, "ground_state": {"method": "r²SCAN", "program": "dft", "energy_above_hull_meV_per_atom": 0, "band_gap_eV": 2.34, "magnetic_order": "antiferromagnetic"}, "run_times": {"this_property": ["HSE06 single point with band energies (8 atoms, 48 k-points, bands at 5 k-points, spin-polarised): 19 s on 16 vCPUs (Intel Xeon Platinum 8488C).", "PBEsol+U single point (8 atoms, 18 k-points, spin-polarised): 9 s on 4 vCPUs (Intel Xeon Platinum 8375C).", "HSE06 single point (8 atoms, 48 k-points, spin-polarised): 7 s on 16 vCPUs (AMD EPYC 9R45).", "Together these used 7.5 vCPU-minutes."]}}